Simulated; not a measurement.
{"formula": "La2OSe2", "space_group": "Ibam", "property": "Bader charges", "method": {"name": "r²SCAN, with Bader's analysis of the density", "program": "our DFT code", "known_error": "In our tests on over 100 crystals, our DFT code's and VASP's mean charges of an element differed by 0.01 e in the median, and by about 0.3 e at most, in perchlorates, where our DFT code's match a calculation with all the electrons."}, "notes": ["A Bader charge is not an oxidation state: in a salt it's usually smaller, and in an alloy it also counts how the atoms share the space.", "Our own script averages the atoms' charges, and gives any maximum of the density on a bond between two like atoms of a non-metal or metalloid to those atoms.", "The remaining notes are on the crystal's structure and ground state.", "The gap in r²SCAN is typically 20 to 30% too narrow, by our tests."], "caution": "The crystal's structure or ground state is in some doubt; see the notes after the results.", "structure": {"cell": {"a": 6.611, "b": 12.179, "c": 6.087}, "sites": [["La", "8j", 0.2017, 0.1052, 0], ["O", "4a", 0, 0, 0.25], ["Se", "8j", 0.1684, 0.3542, 0]], "relaxed_in": "r²SCAN", "starting_structure": "a calculated one from the Alexandria database"}, "values": {"mean_charges_e": {"La": 1.97, "O": -1.35, "Se": -1.29}, "mean_basin_volumes_Å3": {"La": 20.9, "O": 12.6, "Se": 34.0}}, "ground_state": {"method": "r²SCAN", "program": "our DFT code", "energy_above_hull_meV_per_atom": 6, "magnetic_order": "none"}, "notes_on_the_results": {"notes": ["The remaining notes are on the crystal's structure and ground state.", "The crystal lies 6 meV per atom above another structure of this formula, one from the Materials Project in space group P2_1/c."]}, "run_times": {"this_property": ["Our DFT code, r²SCAN single point with Bader charges (10 atoms, 147 k-points): 15 s on 4 vCPUs (AMD EPYC)."]}}